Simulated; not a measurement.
{"formula": "BaPt6Si4", "space_group": "P1", "property": "electric field gradients and quadrupole couplings", "method": {"name": "r²SCAN", "program": "dft", "known_error": "These runs use's own PAW data, which differ from the ground state's."}, "notes": ["The gradients are for atoms at rest. Vzz is the tensor's principal value of largest size. A coupling is the size of eQVzz/h, for the isotope's tabulated quadrupole moment Q (Stone, IAEA, INDC(NDS)-0833, 2021). A site's number counts its element's sites in the structure's order.", "Spin–orbit coupling is left out, which can move the gradients at and beside Pt. In our tests it moved some heavy elements' by next to nothing, and Bi's in Bi₂Se₃ by over half."], "caution": "Some of these results are doubtful; see the notes after them.", "structure": {"cell": {"a": 6.444, "b": 6.436, "c": 6.439, "alpha": 60.41, "beta": 64.82, "gamma": 66.99}, "sites": [["Ba", "1a", 0, 0, 0], ["Pt", "1a", 0.0397, 0.0123, 0.466], ["Pt", "1a", 0.1567, 0.4276, 0.3897], ["Pt", "1a", 0.439, 0.4171, 0.894], ["Pt", "1a", 0.4682, 0.6873, 0.3267], ["Pt", "1a", 0.5528, 0.0988, 0.5929], ["Pt", "1a", 0.916, 0.5007, 0.0746], ["Si", "1a", 0.118, 0.5849, 0.6631], ["Si", "1a", 0.429, 0.0782, 0.3033], ["Si", "1a", 0.5948, 0.6967, 0.9044], ["Si", "1a", 0.7598, 0.3894, 0.5364]], "relaxed_in": "r²SCAN", "starting_structure": "a calculated one from the Alexandria database"}, "values": {"sites": {"Ba": {"Vzz_1e21_V_per_m2": -3.86, "asymmetry": 0.65, "isotope": "137Ba", "quadrupole_coupling_size_MHz": 22.0, "highest_NQR_line_MHz": 11.8}, "Pt1": {"Vzz_1e21_V_per_m2": 27.1, "asymmetry": 0.57, "Vzz_axis": "at 76° to its shortest bond (to Si)"}, "Pt2": {"Vzz_1e21_V_per_m2": -18.4, "asymmetry": 0.61, "Vzz_axis": "at 17° to its shortest bond (to Si)"}, "Pt3": {"Vzz_1e21_V_per_m2": 17.5, "asymmetry": 0.7, "Vzz_axis": "at 88° to its shortest bond (to Si)"}, "Pt4": {"Vzz_1e21_V_per_m2": -14.3, "asymmetry": 0.7, "Vzz_axis": "at 78° to its shortest bond (to Si)"}, "Pt5": {"Vzz_1e21_V_per_m2": -15.5, "asymmetry": 0.78, "Vzz_axis": "at 73° to its shortest bond (to Si)"}, "Pt6": {"Vzz_1e21_V_per_m2": 29.7, "asymmetry": 0.25, "Vzz_axis": "at 81° to its shortest bond (to Si)"}, "Si1": {"Vzz_1e21_V_per_m2": 5.77, "asymmetry": 0.74}, "Si2": {"Vzz_1e21_V_per_m2": -2.5, "asymmetry": 0.62}, "Si3": {"Vzz_1e21_V_per_m2": -4.67, "asymmetry": 0.93}, "Si4": {"Vzz_1e21_V_per_m2": -3.67, "asymmetry": 0.33}}}, "ground_state": {"method": "r²SCAN", "program": "dft", "energy_above_hull_meV_per_atom": 100, "magnetic_order": "none"}, "notes_on_the_results": {"notes": ["By Löwdin's projections in the DFT code, Pt1's d orbitals hold 9.05 electrons, and dxy + dx²−y² − (dxz + dyz)/2 − dz² is −0.26, with z along the axis of Vzz; Pt2's d orbitals hold 9.01 electrons, and dxy + dx²−y² − (dxz + dyz)/2 − dz² is +0.08, with z along the axis of Vzz; Pt6's d orbitals hold 9.04 electrons, and dxy + dx²−y² − (dxz + dyz)/2 − dz² is −0.31, with z along the axis of Vzz. These counts move charge from anions to cations, so they compare only between sites with like neighbours, and to about 0.03 electron. A positive imbalance makes Vzz more positive, but uneven p orbitals, which aren't counted, often outweigh it.", "The gradient at Pt1, Pt2, Pt3, Pt4, Pt5 and Pt6 is what is left of large parts that cancel.", "At Ba, Si1, Si2, Si3 and Si4, a coarser mesh of k-points may change the gradient by up to a quarter, or by 0.04 × 10²¹ V/m² where it is small.", "We haven't compared a gradient at Pt1, Pt2, Pt3, Pt4, Pt5 and Pt6 with measurement, so the known error doesn't cover it.", "Where the asymmetry is near 1, Vzz's sign and axis say little."]}, "run_times": {"this_property": ["r²SCAN single point with electric field gradients (11 atoms, 990 k-points): 1.8 min on 16 vCPUs (Intel Xeon).", "r²SCAN single point with electric field gradients on a coarser k-mesh as a check (11 atoms, 448 k-points): 3.6 min on 4 vCPUs (Intel Xeon).", "r²SCAN single point (11 atoms, 448 k-points): 98 s on 16 vCPUs (Intel Xeon).", "Together these used 69 vCPU-minutes."]}}